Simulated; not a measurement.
{"material": "amorphous Dy₀.₆Hf₀.₄O₁.₄₆N₀.₁₆ on GaN", "family": "amorphous insulators on GaN and silicon carbide", "design": {"channel": "GaN", "host": "Dy", "guest": "Hf", "share": 0.4, "nitrogen": 0.1}, "what": "one periodic stack of amorphous Dy₀.₆Hf₀.₄O₁.₄₆N₀.₁₆ and GaN(0001), with two interfaces", "formula": "Dy24Ga120Hf16H18N128O65", "method": "Quenched from the melt with the learned potential PET-MAD, and partly relaxed in r²SCAN (our DFT code) with the channel's inner planes held. The barriers use this stack's line-up, HSE06 edges for the channel, and dielectric-dependent PBE0 edges for the vibrating glass. The channel is two mirrored halves, whose backs are capped with hydrogen and face each other across a gap.", "check_against_measurements": {"summary": "Barriers for holes were compared with 18 photoemission values from three groups, mostly of simple oxides on GaN. A change of insulator within one group's values was 0.63 eV off, against 1.03 eV for predicting no change, but among the metal oxides alone it was hardly better than predicting no change. Barriers for electrons failed the same check (1.6 eV off, no better than no change), and oxynitrides, the interface's own dipole and the other properties are unchecked.", "properties": {"barrier for holes": {"bar": "missed, with an error in a change of 0.63 eV, where 0.5 was allowed and predicting no change gives 1.03", "least_change_taken_as_resolved": "0.65 eV"}}, "failed": {"barrier for electrons": "an error in a change of 1.63 eV, against a bar of 0.50 and 1.60 for predicting no change"}}, "known_limit": "Against 12 measured cases on GaN and SiC, ten of this method's conduction edges were within about 0.8 eV, as often high as low. MgO's was about 3 eV too low, and that of an oxide of Al and Ti 1.5 eV too high. So a change in the barrier for electrons between insulators was no better than predicting none. Where our DFT code holds a lanthanide's 4f shell in the core, it uses pslibrary's PAW files with an added f projector. That projector was set by agreement with VASP, so a repeat in VASP isn't wholly independent.", "caveats": ["The learned potential treated Dy as Y. DFT has Dy with its 4f shell in the core, so the edges leave out any 4f levels.", "By our own rule, a cell is partly crystallised if its cations' strongest Bragg peak is over half a perfect crystal's. Glassy ones have 0.15 to 0.4 of it, and some lie between.", "The hybrid's gaps of these glasses can miss those of real films by about 2 eV either way. Silica's is 9.9 eV against a measured 8.9 (Afanas'ev and Stesmans, 2000), and MgO's barriers on GaN are 2.3 eV for holes and 0.1 for electrons, against a measured 1.2 and 2.8 (Supardan and colleagues, 2019)."], "quench_ps": 13.8, "partly_crystallised": false, "strongest_bragg_peak_of_the_cations": 0.247, "barriers_ev": {"electrons": 0.897, "holes": 0.957}, "r2scan_gap_at_one_k_point_ev": 2.18, "largest_force_left_ev_angstrom": 0.15, "structure_from_learned_potential": {"lattice_angstrom": [[9.567, 5.524, 0.0], [-9.567, 5.524, 0.0], [0.0, 0.0, 45.178]], "sites_fractional": [["Ga", 0.9952, 0.4986, 0.618], ["Ga", 0.1652, 0.8337, 0.622], ["Ga", 0.9939, 0.9953, 0.623], ["Ga", 0.1623, 0.3394, 0.6248], ["Ga", 0.3293, 0.6698, 0.6198], ["Ga", 0.3318, 0.1669, 0.6219], ["Ga", 0.4964, 0.5002, 0.6201], ["Ga", 0.6619, 0.8295, 0.6227], ["Ga", 0.5007, 0.0001, 0.6218], ["Ga", 0.6643, 0.3325, 0.6196], ["Ga", 0.8315, 0.6638, 0.6233], ["Ga", 0.833, 0.1593, 0.619], ["N", 0.1628, 0.6693, 0.6061], ["N", 0.3313, 0.0001, 0.6077], ["N", 0.1623, 0.1669, 0.6099], ["N", 0.3288, 0.5004, 0.6072], ["N", 0.4995, 0.8345, 0.6068], ["N", 0.4957, 0.3317, 0.6069], ["N", 0.6664, 0.6656, 0.6077], ["N", 0.83, 0.9914, 0.6066], ["N", 0.6664, 0.1654, 0.6067], ["N", 0.8282, 0.5003, 0.6059], ["N", 0.9988, 0.8327, 0.6082], ["N", 0.9977, 0.3307, 0.6061], ["Ga", 0.1666, 0.6678, 0.5632], ["Ga", 0.333, 0.9999, 0.5641], ["Ga", 0.1657, 0.1669, 0.5651], ["Ga", 0.332, 0.4994, 0.5639], ["Ga", 0.5007, 0.8339, 0.5638], ["Ga", 0.4992, 0.333, 0.5635], ["Ga", 0.6674, 0.667, 0.5643], ["Ga", 0.833, 0.998, 0.5636], ["Ga", 0.6665, 0.1662, 0.5635], ["Ga", 0.8324, 0.5007, 0.5632], ["Ga", 0.9998, 0.8332, 0.5644], ["Ga", 0.0006, 0.3327, 0.5634], ["N", 0.0, 0.5, 0.5494], ["N", 0.1667, 0.8333, 0.5494], ["N", 0.0, 0.0, 0.5494], ["N", 0.1667, 0.3333, 0.5494], ["N", 0.3333, 0.6667, 0.5494], ["N", 0.3333, 0.1667, 0.5494], ["N", 0.5, 0.5, 0.5494], ["N", 0.6667, 0.8333, 0.5494], ["N", 0.5, 0.0, 0.5494], ["N", 0.6667, 0.3333, 0.5494], ["N", 0.8333, 0.6667, 0.5494], ["N", 0.8333, 0.1667, 0.5494], ["Ga", 0.0, 0.5, 0.5061], ["Ga", 0.1667, 0.8333, 0.5061], ["Ga", 0.0, 0.0, 0.5061], ["Ga", 0.1667, 0.3333, 0.5061], ["Ga", 0.3333, 0.6667, 0.5061], ["Ga", 0.3333, 0.1667, 0.5061], ["Ga", 0.5, 0.5, 0.5061], ["Ga", 0.6667, 0.8333, 0.5061], ["Ga", 0.5, 0.0, 0.5061], ["Ga", 0.6667, 0.3333, 0.5061], ["Ga", 0.8333, 0.6667, 0.5061], ["Ga", 0.8333, 0.1667, 0.5061], ["N", 0.1667, 0.6667, 0.4919], ["N", 0.3333, 1.0, 0.4919], ["N", 0.1667, 0.1667, 0.4919], ["N", 0.3333, 0.5, 0.4919], ["N", 0.5, 0.8333, 0.4919], ["N", 0.5, 0.3333, 0.4919], ["N", 0.6667, 0.6667, 0.4919], ["N", 0.8333, 1.0, 0.4919], ["N", 0.6667, 0.1667, 0.4919], ["N", 0.8333, 0.5, 0.4919], ["N", 0.0, 0.8333, 0.4919], ["N", 1.0, 0.3333, 0.4919], ["Ga", 0.1667, 0.6667, 0.4486], ["Ga", 0.3333, 1.0, 0.4486], ["Ga", 0.1667, 0.1667, 0.4486], ["Ga", 0.3333, 0.5, 0.4486], ["Ga", 0.5, 0.8333, 0.4486], ["Ga", 0.5, 0.3333, 0.4486], ["Ga", 0.6667, 0.6667, 0.4486], ["Ga", 0.8333, 1.0, 0.4486], ["Ga", 0.6667, 0.1667, 0.4486], ["Ga", 0.8333, 0.5, 0.4486], ["Ga", 0.0, 0.8333, 0.4486], ["Ga", 1.0, 0.3333, 0.4486], ["N", 0.0, 0.5, 0.4344], ["N", 0.1667, 0.8333, 0.4344], ["N", 0.0, 0.0, 0.4344], ["N", 0.1667, 0.3333, 0.4344], ["N", 0.3333, 0.6667, 0.4344], ["N", 0.3333, 0.1667, 0.4344], ["N", 0.5, 0.5, 0.4344], ["N", 0.6667, 0.8333, 0.4344], ["N", 0.5, 0.0, 0.4344], ["N", 0.6667, 0.3333, 0.4344], ["N", 0.8333, 0.6667, 0.4344], ["N", 0.8333, 0.1667, 0.4344], ["Ga", 0.0, 0.5, 0.3911], ["Ga", 0.1667, 0.8333, 0.3911], ["Ga", 0.0, 0.0, 0.3911], ["Ga", 0.1667, 0.3333, 0.3911], ["Ga", 0.3333, 0.6667, 0.3911], ["Ga", 0.3333, 0.1667, 0.3911], ["Ga", 0.5, 0.5, 0.3911], ["Ga", 0.6667, 0.8333, 0.3911], ["Ga", 0.5, 0.0, 0.3911], ["Ga", 0.6667, 0.3333, 0.3911], ["Ga", 0.8333, 0.6667, 0.3911], ["Ga", 0.8333, 0.1667, 0.3911], ["N", 0.1667, 0.6667, 0.3769], ["N", 0.3333, 1.0, 0.3769], ["N", 0.1667, 0.1667, 0.3769], ["N", 0.3333, 0.5, 0.3769], ["N", 0.5, 0.8333, 0.3769], ["N", 0.5, 0.3333, 0.3769], ["N", 0.6667, 0.6667, 0.3769], ["N", 0.8333, 1.0, 0.3769], ["N", 0.6667, 0.1667, 0.3769], ["N", 0.8333, 0.5, 0.3769], ["N", 0.0, 0.8333, 0.3769], ["N", 1.0, 0.3333, 0.3769], ["H", 0.3333, 1.0, 0.3543], ["H", 0.1667, 0.1667, 0.3543], ["H", 0.3333, 0.5, 0.3543], ["H", 0.5, 0.8333, 0.3543], ["H", 0.6667, 0.6667, 0.3543], ["H", 0.6667, 0.1667, 0.3543], ["H", 0.8333, 0.5, 0.3543], ["H", 0.0, 0.8333, 0.3543], ["H", 1.0, 0.3333, 0.3543], ["Ga", 0.0036, 0.5124, 0.9987], ["Ga", 0.1708, 0.8382, 0.0018], ["Ga", 0.9959, 0.9987, 0.0004], ["Ga", 0.1651, 0.3364, 0.0011], ["Ga", 0.3361, 0.6724, 0.9997], ["Ga", 0.3334, 0.1664, 0.0019], ["Ga", 0.5007, 0.5035, 0.001], ["Ga", 0.6669, 0.8381, 0.0014], ["Ga", 0.5023, 0.0051, 0.9988], ["Ga", 0.6773, 0.3362, 0.9992], ["Ga", 0.832, 0.6685, 0.0025], ["Ga", 0.8364, 0.172, 0.998], ["N", 0.1714, 0.6716, 0.0144], ["N", 0.3366, 0.0035, 0.0154], ["N", 0.1651, 0.1668, 0.0141], ["N", 0.3345, 0.5037, 0.0142], ["N", 0.5013, 0.8376, 0.0143], ["N", 0.5044, 0.336, 0.0127], ["N", 0.6653, 0.6704, 0.0149], ["N", 0.8331, 0.0037, 0.0145], ["N", 0.6692, 0.1679, 0.0139], ["N", 0.8353, 0.5042, 0.015], ["N", 0.001, 0.8355, 0.0147], ["N", 0.0003, 0.3414, 0.0136], ["Ga", 0.1671, 0.6666, 0.0575], ["Ga", 0.3344, 0.0003, 0.058], ["Ga", 0.1662, 0.1664, 0.0575], ["Ga", 0.3335, 0.5009, 0.0575], ["Ga", 0.5, 0.8341, 0.0574], ["Ga", 0.5015, 0.3338, 0.0571], ["Ga", 0.6663, 0.6673, 0.0581], ["Ga", 0.8333, 0.001, 0.0575], ["Ga", 0.6671, 0.1664, 0.0569], ["Ga", 0.8338, 0.4999, 0.0577], ["Ga", 0.0005, 0.834, 0.0578], ["Ga", 0.9993, 0.3343, 0.0569], ["N", 0.0, 0.5, 0.0717], ["N", 0.1667, 0.8333, 0.0717], ["N", 0.0, 0.0, 0.0717], ["N", 0.1667, 0.3333, 0.0717], ["N", 0.3333, 0.6667, 0.0717], ["N", 0.3333, 0.1667, 0.0717], ["N", 0.5, 0.5, 0.0717], ["N", 0.6667, 0.8333, 0.0717], ["N", 0.5, 0.0, 0.0717], ["N", 0.6667, 0.3333, 0.0717], ["N", 0.8333, 0.6667, 0.0717], ["N", 0.8333, 0.1667, 0.0717], ["Ga", 0.0, 0.5, 0.115], ["Ga", 0.1667, 0.8333, 0.115], ["Ga", 0.0, 0.0, 0.115], ["Ga", 0.1667, 0.3333, 0.115], ["Ga", 0.3333, 0.6667, 0.115], ["Ga", 0.3333, 0.1667, 0.115], ["Ga", 0.5, 0.5, 0.115], ["Ga", 0.6667, 0.8333, 0.115], ["Ga", 0.5, 0.0, 0.115], ["Ga", 0.6667, 0.3333, 0.115], ["Ga", 0.8333, 0.6667, 0.115], ["Ga", 0.8333, 0.1667, 0.115], ["N", 0.1667, 0.6667, 0.1291], ["N", 0.3333, 1.0, 0.1291], ["N", 0.1667, 0.1667, 0.1291], ["N", 0.3333, 0.5, 0.1291], ["N", 0.5, 0.8333, 0.1291], ["N", 0.5, 0.3333, 0.1291], ["N", 0.6667, 0.6667, 0.1291], ["N", 0.8333, 1.0, 0.1291], ["N", 0.6667, 0.1667, 0.1291], ["N", 0.8333, 0.5, 0.1291], ["N", 0.0, 0.8333, 0.1291], ["N", 1.0, 0.3333, 0.1291], ["Ga", 0.1667, 0.6667, 0.1725], ["Ga", 0.3333, 1.0, 0.1725], ["Ga", 0.1667, 0.1667, 0.1725], ["Ga", 0.3333, 0.5, 0.1725], ["Ga", 0.5, 0.8333, 0.1725], ["Ga", 0.5, 0.3333, 0.1725], ["Ga", 0.6667, 0.6667, 0.1725], ["Ga", 0.8333, 1.0, 0.1725], ["Ga", 0.6667, 0.1667, 0.1725], ["Ga", 0.8333, 0.5, 0.1725], ["Ga", 0.0, 0.8333, 0.1725], ["Ga", 1.0, 0.3333, 0.1725], ["N", 0.0, 0.5, 0.1866], ["N", 0.1667, 0.8333, 0.1866], ["N", 0.0, 0.0, 0.1866], ["N", 0.1667, 0.3333, 0.1866], ["N", 0.3333, 0.6667, 0.1866], ["N", 0.3333, 0.1667, 0.1866], ["N", 0.5, 0.5, 0.1866], ["N", 0.6667, 0.8333, 0.1866], ["N", 0.5, 0.0, 0.1866], ["N", 0.6667, 0.3333, 0.1866], ["N", 0.8333, 0.6667, 0.1866], ["N", 0.8333, 0.1667, 0.1866], ["Ga", 0.0, 0.5, 0.2299], ["Ga", 0.1667, 0.8333, 0.2299], ["Ga", 0.0, 0.0, 0.2299], ["Ga", 0.1667, 0.3333, 0.2299], ["Ga", 0.3333, 0.6667, 0.2299], ["Ga", 0.3333, 0.1667, 0.2299], ["Ga", 0.5, 0.5, 0.2299], ["Ga", 0.6667, 0.8333, 0.2299], ["Ga", 0.5, 0.0, 0.2299], ["Ga", 0.6667, 0.3333, 0.2299], ["Ga", 0.8333, 0.6667, 0.2299], ["Ga", 0.8333, 0.1667, 0.2299], ["N", 0.1667, 0.6667, 0.2441], ["N", 0.3333, 1.0, 0.2441], ["N", 0.1667, 0.1667, 0.2441], ["N", 0.3333, 0.5, 0.2441], ["N", 0.5, 0.8333, 0.2441], ["N", 0.5, 0.3333, 0.2441], ["N", 0.6667, 0.6667, 0.2441], ["N", 0.8333, 1.0, 0.2441], ["N", 0.6667, 0.1667, 0.2441], ["N", 0.8333, 0.5, 0.2441], ["N", 0.0, 0.8333, 0.2441], ["N", 1.0, 0.3333, 0.2441], ["H", 0.3333, 1.0, 0.2667], ["H", 0.1667, 0.1667, 0.2667], ["H", 0.3333, 0.5, 0.2667], ["H", 0.5, 0.8333, 0.2667], ["H", 0.6667, 0.6667, 0.2667], ["H", 0.6667, 0.1667, 0.2667], ["H", 0.8333, 0.5, 0.2667], ["H", 0.0, 0.8333, 0.2667], ["H", 1.0, 0.3333, 0.2667], ["O", 0.3162, 0.6806, 0.6601], ["Hf", 0.8806, 0.7361, 0.8092], ["O", 0.1714, 0.9944, 0.7155], ["Dy", 0.8264, 0.3018, 0.6797], ["O", 0.5736, 0.9645, 0.7765], ["Dy", 0.1573, 0.1761, 0.6884], ["O", 0.665, 0.9759, 0.903], ["O", 0.6841, 0.4999, 0.7245], ["O", 0.9862, 0.6362, 0.8919], ["O", 0.5494, 0.7591, 0.8264], ["O", 0.8232, 0.9488, 0.8497], ["O", 0.4708, 0.1832, 0.718], ["Hf", 0.197, 0.877, 0.7495], ["O", 0.9637, 0.4311, 0.7153], ["O", 0.985, 0.4906, 0.6579], ["O", 0.5152, 0.6824, 0.9103], ["Hf", 0.2171, 0.4785, 0.86], ["Hf", 0.351, 0.008, 0.6874], ["O", 0.3693, 0.8779, 0.9025], ["O", 0.1604, 0.1812, 0.7783], ["O", 0.1397, 0.4437, 0.9007], ["Hf", 0.696, 0.6689, 0.7477], ["N", 0.7735, 0.8229, 0.7833], ["O", 0.5124, 0.5233, 0.7683], ["O", 0.7164, 0.6329, 0.8399], ["Hf", 0.698, 0.9367, 0.8064], ["O", 0.2576, 0.4725, 0.8117], ["O", 0.4896, 0.0063, 0.6623], ["Dy", 0.558, 0.0893, 0.8783], ["O", 0.5114, 0.5125, 0.9589], ["O", 0.0267, 0.3402, 0.841], ["N", 0.9862, 0.1322, 0.7249], ["O", 0.2765, 0.5912, 0.7203], ["Hf", 0.56, 0.0895, 0.7423], ["Hf", 0.963, 0.0077, 0.7593], ["Dy", 0.1366, 0.6265, 0.6886], ["O", 0.332, 0.1577, 0.9599], ["O", 0.176, 0.3361, 0.9608], ["O", 0.9753, 0.9917, 0.9592], ["Hf", 0.325, 0.9951, 0.934], ["O", 0.8971, 0.096, 0.7935], ["Dy", 0.7846, 0.9816, 0.6946], ["Hf", 0.0052, 0.9704, 0.8747], ["O", 0.7873, 0.2845, 0.8892], ["O", 0.4017, 0.4826, 0.8616], ["O", 0.344, 0.0636, 0.7764], ["O", 0.1561, 0.344, 0.6655], ["Hf", 0.4922, 0.8447, 0.9328], ["O", 0.6709, 0.083, 0.8362], ["Dy", 0.9951, 0.7362, 0.9329], ["Hf", 0.2151, 0.0561, 0.8136], ["Dy", 0.1112, 0.3706, 0.7318], ["O", 0.3383, 0.1673, 0.6645], ["O", 0.3986, 0.281, 0.8124], ["Hf", 0.6721, 0.6666, 0.9336], ["O", 0.9356, 0.5928, 0.8263], ["O", 0.3549, 0.6805, 0.9585], ["O", 0.9757, 0.1121, 0.9011], ["Dy", 0.8366, 0.4492, 0.7502], ["O", 0.5847, 0.7499, 0.7267], ["N", 0.0213, 0.3982, 0.7752], ["N", 0.3447, 0.0281, 0.8423], ["O", 0.7044, 0.3438, 0.9586], ["Dy", 0.8644, 0.1655, 0.8645], ["N", 0.1412, 0.9568, 0.9041], ["O", 0.669, 0.52, 0.9067], ["N", 0.3765, 0.9068, 0.7265], ["O", 0.8563, 0.6761, 0.664], ["O", 0.9838, 0.9786, 0.6661], ["Dy", 0.483, 0.5268, 0.815], ["O", 0.8666, 0.8401, 0.7242], ["Dy", 0.3952, 0.2835, 0.7576], ["O", 0.8153, 0.6789, 0.9618], ["O", 0.4919, 0.5005, 0.6611], ["Dy", 0.1088, 0.5819, 0.8061], ["Dy", 0.3144, 0.4974, 0.9307], ["O", 0.665, 0.3316, 0.6607], ["Dy", 0.1874, 0.8148, 0.8679], ["N", 0.4806, 0.9881, 0.9576], ["Dy", 0.6431, 0.7544, 0.8683], ["Dy", 0.5347, 0.3709, 0.6886], ["Dy", 0.5378, 0.167, 0.8121], ["Dy", 0.4571, 0.6461, 0.6852], ["O", 0.8237, 0.8176, 0.9049], ["O", 0.3146, 0.3354, 0.7199], ["O", 0.711, 0.1261, 0.7159], ["Hf", 0.8262, 0.0122, 0.9346], ["O", 0.0644, 0.9031, 0.782], ["O", 0.3361, 0.3228, 0.9114], ["O", 0.1743, 0.8562, 0.9611], ["O", 0.0494, 0.7209, 0.7223], ["O", 0.835, 0.135, 0.6594], ["Hf", 0.0736, 0.2857, 0.8004], ["Dy", 0.5302, 0.3366, 0.9363], ["Dy", 0.1559, 0.1615, 0.9347], ["O", 0.5947, 0.2967, 0.853], ["O", 0.834, 0.6179, 0.7733], ["Dy", 0.4089, 0.7494, 0.7524], ["O", 0.6399, 0.2661, 0.7689], ["N", 0.8519, 0.1747, 0.9565], ["Hf", 0.9842, 0.8185, 0.6909], ["O", 0.2278, 0.7455, 0.7761], ["O", 0.6453, 0.8184, 0.6635], ["O", 0.1478, 0.1442, 0.8486], ["O", 0.2263, 0.6536, 0.8497], ["O", 0.0428, 0.8724, 0.8399], ["Dy", 0.7921, 0.4957, 0.8663], ["O", 0.4526, 0.163, 0.9058], ["Dy", 0.3791, 0.258, 0.867], ["O", 0.1681, 0.8431, 0.6661], ["O", 0.6647, 0.8398, 0.9577], ["O", 0.0041, 0.553, 0.9589], ["Dy", 0.8988, 0.367, 0.9323]]}, "structure_after_r2scan": {"lattice_angstrom": [[9.567, 5.524, 0.0], [-9.567, 5.524, 0.0], [0.0, 0.0, 45.178]], "sites_fractional": [["Ga", 0.9958, 0.4967, 0.6184], ["Ga", 0.1657, 0.832, 0.622], ["Ga", 0.995, 0.994, 0.6229], ["Ga", 0.1635, 0.3374, 0.6243], ["Ga", 0.3298, 0.668, 0.6198], ["Ga", 0.3325, 0.1655, 0.6217], ["Ga", 0.4975, 0.499, 0.6198], ["Ga", 0.6622, 0.8284, 0.6225], ["Ga", 0.5013, 0.9991, 0.6214], ["Ga", 0.6653, 0.3318, 0.6196], ["Ga", 0.8324, 0.6632, 0.6229], ["Ga", 0.8339, 0.1583, 0.6193], ["N", 0.163, 0.6674, 0.6063], ["N", 0.3317, 0.9986, 0.6076], ["N", 0.1632, 0.1653, 0.6095], ["N", 0.3299, 0.4994, 0.607], ["N", 0.4997, 0.8332, 0.6066], ["N", 0.4967, 0.3305, 0.6068], ["N", 0.6674, 0.665, 0.6074], ["N", 0.8309, 0.9907, 0.6067], ["N", 0.6677, 0.1647, 0.6067], ["N", 0.8295, 0.4994, 0.606], ["N", 0.9999, 0.8317, 0.608], ["N", 0.9982, 0.3293, 0.6062], ["Ga", 0.1665, 0.6675, 0.5633], ["Ga", 0.333, 0.9997, 0.5641], ["Ga", 0.1658, 0.1668, 0.565], ["Ga", 0.3321, 0.4993, 0.5639], ["Ga", 0.5006, 0.8337, 0.5638], ["Ga", 0.4994, 0.3329, 0.5635], ["Ga", 0.6675, 0.6671, 0.5642], ["Ga", 0.833, 0.998, 0.5637], ["Ga", 0.6668, 0.1662, 0.5636], ["Ga", 0.8327, 0.5007, 0.5633], ["Ga", 1.0, 0.8331, 0.5644], ["Ga", 0.0005, 0.3326, 0.5635], ["N", 0.0, 0.5, 0.5494], ["N", 0.1667, 0.8333, 0.5494], ["N", 0.0, 0.0, 0.5494], ["N", 0.1667, 0.3333, 0.5494], ["N", 0.3333, 0.6667, 0.5494], ["N", 0.3333, 0.1667, 0.5494], ["N", 0.5, 0.5, 0.5494], ["N", 0.6667, 0.8333, 0.5494], ["N", 0.5, 0.0, 0.5494], ["N", 0.6667, 0.3333, 0.5494], ["N", 0.8333, 0.6667, 0.5494], ["N", 0.8333, 0.1667, 0.5494], ["Ga", 0.0, 0.5, 0.5061], ["Ga", 0.1667, 0.8333, 0.5061], ["Ga", 0.0, 0.0, 0.5061], ["Ga", 0.1667, 0.3333, 0.5061], ["Ga", 0.3333, 0.6667, 0.5061], ["Ga", 0.3333, 0.1667, 0.5061], ["Ga", 0.5, 0.5, 0.5061], ["Ga", 0.6667, 0.8333, 0.5061], ["Ga", 0.5, 0.0, 0.5061], ["Ga", 0.6667, 0.3333, 0.5061], ["Ga", 0.8333, 0.6667, 0.5061], ["Ga", 0.8333, 0.1667, 0.5061], ["N", 0.1667, 0.6667, 0.4919], ["N", 0.3333, 1.0, 0.4919], ["N", 0.1667, 0.1667, 0.4919], ["N", 0.3333, 0.5, 0.4919], ["N", 0.5, 0.8333, 0.4919], ["N", 0.5, 0.3333, 0.4919], ["N", 0.6667, 0.6667, 0.4919], ["N", 0.8333, 1.0, 0.4919], ["N", 0.6667, 0.1667, 0.4919], ["N", 0.8333, 0.5, 0.4919], ["N", 0.0, 0.8333, 0.4919], ["N", 1.0, 0.3333, 0.4919], ["Ga", 0.1667, 0.6667, 0.4486], ["Ga", 0.3333, 1.0, 0.4486], ["Ga", 0.1667, 0.1667, 0.4486], ["Ga", 0.3333, 0.5, 0.4486], ["Ga", 0.5, 0.8333, 0.4486], ["Ga", 0.5, 0.3333, 0.4486], ["Ga", 0.6667, 0.6667, 0.4486], ["Ga", 0.8333, 1.0, 0.4486], ["Ga", 0.6667, 0.1667, 0.4486], ["Ga", 0.8333, 0.5, 0.4486], ["Ga", 0.0, 0.8333, 0.4486], ["Ga", 1.0, 0.3333, 0.4486], ["N", 0.0, 0.5, 0.4344], ["N", 0.1667, 0.8333, 0.4344], ["N", 0.0, 0.0, 0.4344], ["N", 0.1667, 0.3333, 0.4344], ["N", 0.3333, 0.6667, 0.4344], ["N", 0.3333, 0.1667, 0.4344], ["N", 0.5, 0.5, 0.4344], ["N", 0.6667, 0.8333, 0.4344], ["N", 0.5, 0.0, 0.4344], ["N", 0.6667, 0.3333, 0.4344], ["N", 0.8333, 0.6667, 0.4344], ["N", 0.8333, 0.1667, 0.4344], ["Ga", 0.0, 0.5, 0.3911], ["Ga", 0.1667, 0.8333, 0.3911], ["Ga", 0.0, 0.0, 0.3911], ["Ga", 0.1667, 0.3333, 0.3911], ["Ga", 0.3333, 0.6667, 0.3911], ["Ga", 0.3333, 0.1667, 0.3911], ["Ga", 0.5, 0.5, 0.3911], ["Ga", 0.6667, 0.8333, 0.3911], ["Ga", 0.5, 0.0, 0.3911], ["Ga", 0.6667, 0.3333, 0.3911], ["Ga", 0.8333, 0.6667, 0.3911], ["Ga", 0.8333, 0.1667, 0.3911], ["N", 0.1667, 0.6667, 0.3769], ["N", 0.3333, 1.0, 0.3769], ["N", 0.1667, 0.1667, 0.3769], ["N", 0.3333, 0.5, 0.3769], ["N", 0.5, 0.8333, 0.3769], ["N", 0.5, 0.3333, 0.3769], ["N", 0.6667, 0.6667, 0.3769], ["N", 0.8333, 1.0, 0.3769], ["N", 0.6667, 0.1667, 0.3769], ["N", 0.8333, 0.5, 0.3769], ["N", 0.0, 0.8333, 0.3769], ["N", 1.0, 0.3333, 0.3769], ["H", 0.3333, 1.0, 0.3543], ["H", 0.1667, 0.1667, 0.3543], ["H", 0.3333, 0.5, 0.3543], ["H", 0.5, 0.8333, 0.3543], ["H", 0.6667, 0.6667, 0.3543], ["H", 0.6667, 0.1667, 0.3543], ["H", 0.8333, 0.5, 0.3543], ["H", 0.0, 0.8333, 0.3543], ["H", 1.0, 0.3333, 0.3543], ["Ga", 0.0044, 0.5131, 0.9984], ["Ga", 0.1709, 0.8381, 0.0014], ["Ga", 0.9963, 0.9982, 1.0], ["Ga", 0.166, 0.3371, 0.001], ["Ga", 0.3368, 0.6725, 0.9994], ["Ga", 0.3331, 0.1663, 0.0014], ["Ga", 0.5008, 0.5036, 0.0005], ["Ga", 0.6672, 0.8379, 0.0011], ["Ga", 0.5023, 0.0051, 0.998], ["Ga", 0.6778, 0.3364, 0.999], ["Ga", 0.832, 0.6683, 0.0021], ["Ga", 0.8374, 0.1723, 0.9975], ["N", 0.172, 0.6721, 0.0142], ["N", 0.3368, 0.0038, 0.015], ["N", 0.1652, 0.1668, 0.0138], ["N", 0.3355, 0.5043, 0.0141], ["N", 0.5019, 0.8379, 0.014], ["N", 0.5045, 0.3361, 0.0124], ["N", 0.6654, 0.6705, 0.0146], ["N", 0.8338, 0.0035, 0.0141], ["N", 0.6698, 0.1681, 0.0136], ["N", 0.8359, 0.5046, 0.0148], ["N", 0.001, 0.8351, 0.0144], ["N", 0.001, 0.342, 0.0133], ["Ga", 0.1671, 0.6666, 0.0573], ["Ga", 0.3345, 0.0003, 0.0577], ["Ga", 0.1662, 0.1664, 0.0574], ["Ga", 0.3336, 0.5009, 0.0574], ["Ga", 0.5, 0.8342, 0.0572], ["Ga", 0.5015, 0.3338, 0.0569], ["Ga", 0.6664, 0.6674, 0.0578], ["Ga", 0.8334, 0.0011, 0.0573], ["Ga", 0.6671, 0.1663, 0.0567], ["Ga", 0.8339, 0.5, 0.0576], ["Ga", 0.0004, 0.8339, 0.0576], ["Ga", 0.9992, 0.3345, 0.0567], ["N", 0.0, 0.5, 0.0717], ["N", 0.1667, 0.8333, 0.0717], ["N", 0.0, 0.0, 0.0717], ["N", 0.1667, 0.3333, 0.0717], ["N", 0.3333, 0.6667, 0.0717], ["N", 0.3333, 0.1667, 0.0717], ["N", 0.5, 0.5, 0.0717], ["N", 0.6667, 0.8333, 0.0717], ["N", 0.5, 0.0, 0.0717], ["N", 0.6667, 0.3333, 0.0717], ["N", 0.8333, 0.6667, 0.0717], ["N", 0.8333, 0.1667, 0.0717], ["Ga", 0.0, 0.5, 0.115], ["Ga", 0.1667, 0.8333, 0.115], ["Ga", 0.0, 0.0, 0.115], ["Ga", 0.1667, 0.3333, 0.115], ["Ga", 0.3333, 0.6667, 0.115], ["Ga", 0.3333, 0.1667, 0.115], ["Ga", 0.5, 0.5, 0.115], ["Ga", 0.6667, 0.8333, 0.115], ["Ga", 0.5, 0.0, 0.115], ["Ga", 0.6667, 0.3333, 0.115], ["Ga", 0.8333, 0.6667, 0.115], ["Ga", 0.8333, 0.1667, 0.115], ["N", 0.1667, 0.6667, 0.1291], ["N", 0.3333, 1.0, 0.1291], ["N", 0.1667, 0.1667, 0.1291], ["N", 0.3333, 0.5, 0.1291], ["N", 0.5, 0.8333, 0.1291], ["N", 0.5, 0.3333, 0.1291], ["N", 0.6667, 0.6667, 0.1291], ["N", 0.8333, 1.0, 0.1291], ["N", 0.6667, 0.1667, 0.1291], ["N", 0.8333, 0.5, 0.1291], ["N", 0.0, 0.8333, 0.1291], ["N", 1.0, 0.3333, 0.1291], ["Ga", 0.1667, 0.6667, 0.1725], ["Ga", 0.3333, 1.0, 0.1725], ["Ga", 0.1667, 0.1667, 0.1725], ["Ga", 0.3333, 0.5, 0.1725], ["Ga", 0.5, 0.8333, 0.1725], ["Ga", 0.5, 0.3333, 0.1725], ["Ga", 0.6667, 0.6667, 0.1725], ["Ga", 0.8333, 1.0, 0.1725], ["Ga", 0.6667, 0.1667, 0.1725], ["Ga", 0.8333, 0.5, 0.1725], ["Ga", 0.0, 0.8333, 0.1725], ["Ga", 1.0, 0.3333, 0.1725], ["N", 0.0, 0.5, 0.1866], ["N", 0.1667, 0.8333, 0.1866], ["N", 0.0, 0.0, 0.1866], ["N", 0.1667, 0.3333, 0.1866], ["N", 0.3333, 0.6667, 0.1866], ["N", 0.3333, 0.1667, 0.1866], ["N", 0.5, 0.5, 0.1866], ["N", 0.6667, 0.8333, 0.1866], ["N", 0.5, 0.0, 0.1866], ["N", 0.6667, 0.3333, 0.1866], ["N", 0.8333, 0.6667, 0.1866], ["N", 0.8333, 0.1667, 0.1866], ["Ga", 0.0, 0.5, 0.2299], ["Ga", 0.1667, 0.8333, 0.2299], ["Ga", 0.0, 0.0, 0.2299], ["Ga", 0.1667, 0.3333, 0.2299], ["Ga", 0.3333, 0.6667, 0.2299], ["Ga", 0.3333, 0.1667, 0.2299], ["Ga", 0.5, 0.5, 0.2299], ["Ga", 0.6667, 0.8333, 0.2299], ["Ga", 0.5, 0.0, 0.2299], ["Ga", 0.6667, 0.3333, 0.2299], ["Ga", 0.8333, 0.6667, 0.2299], ["Ga", 0.8333, 0.1667, 0.2299], ["N", 0.1667, 0.6667, 0.2441], ["N", 0.3333, 1.0, 0.2441], ["N", 0.1667, 0.1667, 0.2441], ["N", 0.3333, 0.5, 0.2441], ["N", 0.5, 0.8333, 0.2441], ["N", 0.5, 0.3333, 0.2441], ["N", 0.6667, 0.6667, 0.2441], ["N", 0.8333, 1.0, 0.2441], ["N", 0.6667, 0.1667, 0.2441], ["N", 0.8333, 0.5, 0.2441], ["N", 0.0, 0.8333, 0.2441], ["N", 1.0, 0.3333, 0.2441], ["H", 0.3333, 1.0, 0.2667], ["H", 0.1667, 0.1667, 0.2667], ["H", 0.3333, 0.5, 0.2667], ["H", 0.5, 0.8333, 0.2667], ["H", 0.6667, 0.6667, 0.2667], ["H", 0.6667, 0.1667, 0.2667], ["H", 0.8333, 0.5, 0.2667], ["H", 0.0, 0.8333, 0.2667], ["H", 1.0, 0.3333, 0.2667], ["O", 0.3174, 0.6771, 0.66], ["Hf", 0.8824, 0.733, 0.8089], ["O", 0.1732, 0.9908, 0.7153], ["Dy", 0.8237, 0.2984, 0.6805], ["O", 0.5758, 0.9614, 0.7763], ["Dy", 0.159, 0.1735, 0.6883], ["O", 0.6672, 0.9767, 0.9027], ["O", 0.6872, 0.4965, 0.7239], ["O", 0.9861, 0.6353, 0.8918], ["O", 0.5498, 0.7538, 0.8254], ["O", 0.8219, 0.9437, 0.8493], ["O", 0.4714, 0.179, 0.7176], ["Hf", 0.1981, 0.8733, 0.7494], ["O", 0.967, 0.4273, 0.7154], ["O", 0.9853, 0.4854, 0.6583], ["O", 0.5153, 0.6818, 0.91], ["Hf", 0.2173, 0.4723, 0.8594], ["Hf", 0.3526, 0.0051, 0.6872], ["O", 0.3699, 0.8772, 0.9023], ["O", 0.1626, 0.182, 0.7768], ["O", 0.1392, 0.437, 0.9], ["Hf", 0.6984, 0.6654, 0.7474], ["N", 0.7747, 0.8184, 0.7829], ["O", 0.5135, 0.5195, 0.7674], ["O", 0.7167, 0.6286, 0.8392], ["Hf", 0.6998, 0.933, 0.8065], ["O", 0.2581, 0.4679, 0.8113], ["O", 0.49, 0.0059, 0.6616], ["Dy", 0.5569, 0.0874, 0.8777], ["O", 0.5105, 0.5114, 0.9585], ["O", 0.0265, 0.3334, 0.8406], ["N", 0.9867, 0.129, 0.7243], ["O", 0.2794, 0.5875, 0.7199], ["Hf", 0.5587, 0.0846, 0.7424], ["Hf", 0.9666, 0.0061, 0.7587], ["Dy", 0.138, 0.623, 0.689], ["O", 0.3299, 0.1571, 0.9593], ["O", 0.1807, 0.3387, 0.9608], ["O", 0.9758, 0.9883, 0.9587], ["Hf", 0.3235, 0.995, 0.9334], ["O", 0.8981, 0.0913, 0.7927], ["Dy", 0.7833, 0.9777, 0.6948], ["Hf", 0.005, 0.966, 0.8744], ["O", 0.7867, 0.2843, 0.8886], ["O", 0.4046, 0.4817, 0.8612], ["O", 0.3463, 0.0598, 0.776], ["O", 0.16, 0.3405, 0.6647], ["Hf", 0.4936, 0.8457, 0.9325], ["O", 0.6735, 0.0824, 0.8357], ["Dy", 0.9948, 0.736, 0.9329], ["Hf", 0.219, 0.0534, 0.8137], ["Dy", 0.1142, 0.3676, 0.732], ["O", 0.3384, 0.1642, 0.664], ["O", 0.3977, 0.2762, 0.8119], ["Hf", 0.6719, 0.6647, 0.933], ["O", 0.9378, 0.5895, 0.826], ["O", 0.357, 0.6816, 0.9583], ["O", 0.9758, 0.1078, 0.9008], ["Dy", 0.8385, 0.4444, 0.7507], ["O", 0.588, 0.7479, 0.726], ["N", 0.0212, 0.3946, 0.775], ["N", 0.3471, 0.0237, 0.8419], ["O", 0.705, 0.3438, 0.9584], ["Dy", 0.8636, 0.1628, 0.865], ["N", 0.1422, 0.9538, 0.9037], ["O", 0.6668, 0.5168, 0.9062], ["N", 0.3771, 0.901, 0.7258], ["O", 0.8583, 0.6765, 0.6634], ["O", 0.9867, 0.9769, 0.6656], ["Dy", 0.4844, 0.5224, 0.8145], ["O", 0.8675, 0.8375, 0.7237], ["Dy", 0.3987, 0.2808, 0.7572], ["O", 0.8135, 0.6757, 0.9615], ["O", 0.4939, 0.498, 0.6605], ["Dy", 0.1126, 0.5789, 0.8061], ["Dy", 0.3146, 0.4986, 0.9301], ["O", 0.6654, 0.3308, 0.6605], ["Dy", 0.1882, 0.8104, 0.868], ["N", 0.4842, 0.9918, 0.9566], ["Dy", 0.6414, 0.747, 0.8676], ["Dy", 0.5336, 0.3677, 0.6887], ["Dy", 0.5403, 0.1633, 0.8118], ["Dy", 0.4585, 0.642, 0.6851], ["O", 0.8239, 0.8144, 0.9045], ["O", 0.3194, 0.3335, 0.7189], ["O", 0.7079, 0.12, 0.7157], ["Hf", 0.8268, 0.0104, 0.9345], ["O", 0.0663, 0.9002, 0.782], ["O", 0.3362, 0.3229, 0.911], ["O", 0.1756, 0.8551, 0.9608], ["O", 0.0505, 0.7178, 0.7219], ["O", 0.8354, 0.1341, 0.6597], ["Hf", 0.0728, 0.2806, 0.8], ["Dy", 0.5284, 0.3351, 0.9361], ["Dy", 0.1545, 0.1647, 0.9343], ["O", 0.5947, 0.2941, 0.8522], ["O", 0.8368, 0.6154, 0.7729], ["Dy", 0.4118, 0.7454, 0.7523], ["O", 0.6389, 0.264, 0.7683], ["N", 0.8545, 0.1742, 0.956], ["Hf", 0.9855, 0.816, 0.6907], ["O", 0.2281, 0.7399, 0.7752], ["O", 0.644, 0.8163, 0.6631], ["O", 0.1506, 0.1409, 0.8485], ["O", 0.2266, 0.6478, 0.8498], ["O", 0.0439, 0.8683, 0.8399], ["Dy", 0.7934, 0.4926, 0.8659], ["O", 0.452, 0.1634, 0.9051], ["Dy", 0.3804, 0.257, 0.8668], ["O", 0.1694, 0.8394, 0.6657], ["O", 0.6658, 0.8398, 0.9574], ["O", 0.0044, 0.5525, 0.9584], ["Dy", 0.8925, 0.3651, 0.9324]]}, "definitions": "The barrier for holes is the channel's valence edge less the insulator's, and that for electrons is the insulator's conduction edge less the channel's. By our own rule, the glass's valence edge passes over one filled level for every 20 anions, which in oxides usually puts it 0.2 to 0.7 eV under the highest, and with nitrogen can put it further. Its conduction edge passes over up to as many empty levels that are spread over fewer than ten atoms.", "run_times": ["r²SCAN and HSE06 on the channel's crystal in our DFT code (4 atoms): 11 s on 16 vCPUs (Intel Xeon).", "melt, quench and vibrations of the glass with PET-MAD, 6 runs (97 atoms): 1,806 to 2,161 s each on 4 vCPUs (AMD EPYC).", "r²SCAN relaxation of the glass in our DFT code, 6 runs (97 atoms): 147 to 404 s each on 16 vCPUs (AMD EPYC, Intel Xeon).", "levels of the glass in our DFT code, once with HSE06 and twice with dielectric-dependent PBE0, 6 runs (97 atoms): 408 to 1,083 s each on 16 vCPUs (AMD EPYC, Intel Xeon).", "melt and quench of the insulator on the channel with PET-MAD, 10 runs (281 atoms): 650 to 1,600 s each on 16 vCPUs (AMD EPYC, Intel Xeon).", "r²SCAN relaxation of the stack in our DFT code, 10 runs (371 atoms): 415 to 814 s each on 16 vCPUs (AMD EPYC, Intel Xeon)."]}